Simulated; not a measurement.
{"formula": "AuSn3Te2", "space_group": "I4/mmm", "property": "Mössbauer parameters", "of": {"nucleus": "197Au"}, "method": {"name": "r²SCAN+rVV10", "program": "dft", "known_error": "Those of linear gold(I) were 11 to 38% too small, and those of square-planar gold(III) up to 1.9 mm/s off, most of all where the measured one is near zero."}, "notes": ["Spin–orbit coupling is left out, which can move the gradients at and beside Au, Sn and Te. In our tests it moved some heavy elements' by next to nothing, and Bi's in Bi₂Se₃ by over half.", "The line was fitted to shifts from −1.47 to +2.45 mm/s, so one outside that range may be further off."], "values": {"sites": {"Au": {"isomer_shift_mm_per_s": null, "quadrupole_splitting_mm_per_s": -1.26, "Vzz_1e21_V_per_m2": -11.9, "asymmetry": 0, "Vzz_axis": "along c (towards a neighbouring Sn)"}}}, "structure": {"cell": {"a": 4.289, "c": 18.23}, "sites": [["Au", "2a", 0, 0, 0], ["Sn", "2b", 0, 0, 0.5], ["Sn", "4e", 0, 0, 0.1514], ["Te", "4e", 0, 0, 0.3264]], "relaxed_in": "r²SCAN+rVV10", "starting_structure": "a calculated one from the Alexandria database"}, "ground_state": {"method": "r²SCAN+rVV10", "program": "dft", "energy_above_hull_meV_per_atom": 77, "magnetic_order": "none"}, "notes_on_the_results": {"notes": ["The parameters are for atoms at rest. Velocities are for the γ ray of 77.3 keV. The splitting has the sign of eQVzz, for the ground level's tabulated quadrupole moment Q of +547 mb (Stone, IAEA, INDC(NDS)-0833, 2021).", "At Au the isomer shift comes out as +3.96 mm/s.", "By Löwdin's projections in the DFT code, Au's d orbitals hold 9.65 electrons, and dxy + dx²−y² − (dxz + dyz)/2 − dz² is +0.04, with z along the axis of Vzz. These counts move charge from anions to cations, so they compare only between sites with like neighbours, and to about 0.03 electron. A positive imbalance makes Vzz more positive, but uneven p orbitals, which aren't counted, often outweigh it.", "The isomer shift is against a source in Pt, from the density at the nucleus by a straight line that is fitted to the measured shifts of 12 sites. It misses those by nearly a fifth of their range, so the shift isn't given as a value."]}, "run_times": {"this_property": ["r²SCAN+rVV10 single point with electric field gradients (6 atoms, 2,352 k-points): 97 s on 4 vCPUs (Intel Xeon).", "r²SCAN+rVV10 single point with electric field gradients on a coarser k-mesh as a check (6 atoms, 1,125 k-points): 51 s on 4 vCPUs (Intel Xeon).", "r²SCAN+rVV10 single point (6 atoms, 512 k-points): 21 s on 4 vCPUs (AMD EPYC).", "Together these used 11 vCPU-minutes."]}}